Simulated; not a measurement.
{"formula": "BaCO3", "space_group": "Pnma", "property": "pair of antisites", "of": {"defect": "C and O on each other's sites", "charge": 0}, "method": {"name": "r²SCAN supercell, relaxed in a fixed cell", "program": "dft", "known_error": "It wasn't checked against measurement; in our tests larger cells changed it by up to 0.52 eV, and may change it by more where the two atoms aren't neighbours or leave their sites."}, "notes": ["Two nearby atoms of unlike elements, from among C and O, were exchanged in a supercell of 80 atoms that repeats every 11.0 Å, and all atoms were relaxed in the fixed cell.", "Only the neutral defect was calculated, though in a crystal with a gap a charged one may cost less.", "An element's sites are numbered in the order in which the structure lists them.", "The remaining notes are on the crystal's structure and ground state.", "The gap in r²SCAN is typically 20 to 30% too narrow, by our tests."], "structure": {"cell": {"a": 6.396, "b": 5.332, "c": 8.948}, "sites": [["Ba", "4c", 0.2458, 0.25, 0.0838], ["C", "4c", 0.0823, 0.25, 0.7441], ["O", "4c", 0.0892, 0.25, 0.6001], ["O", "8d", 0.0825, 0.0406, 0.8163]], "relaxed_in": "r²SCAN", "starting_structure": "a measured one from the Crystallography Open Database"}, "values": {"energy_to_exchange_two_nearby_atoms_eV": 15.0}, "ground_state": {"method": "r²SCAN", "program": "dft", "energy_above_hull_meV_per_atom": 0, "magnetic_order": "none"}, "notes_on_the_results": {"notes": ["The cheapest pair that stays exchanged is C–O1 (3.53 Å), whose exchange takes 15.00 eV.", "The mean distance to the atoms that were nearest to each site goes from 1.29 to 1.43 Å with O on C's site (3 O) and from 1.29 to 1.44 Å with C on O1's site (1 C).", "The exchanged atoms' moments: C +0.5 μB, against +0.0 on its own site. Each is counted in a sphere whose size follows the atom's shortest bond, so part of a change can come from that. It has a moment of 2.00 μB. The crystal's gap in r²SCAN is 5.00 eV, and the swap leaves 1.0 electrons in it, about 0.3 eV above the valence band, and 1.0 electrons in it, about 0.9 eV above the valence band, and 1.0 empty states in it, about 2.6 eV above the valence band, and 3.0 empty states in it, about 3.9 eV above the valence band. Further filled levels lie up to about 0.2 eV above the valence band.", "A learned potential (PET-OMat) gave DFT its first guesses. It also pushed the atoms around this pair to look for other minima, and the lowest that it reached in that way led DFT to a higher form. Also relaxed: C–O1 (3.45 Å) from its first guess, 0.02 eV higher; C–O1 (3.53 Å) from a pushed guess, 0.30 eV higher; C–O1 (3.45 Å) from a pushed guess, 0.31 eV higher; C–O2 (3.43 Å) from its first guess, 0.36 eV higher; C–O2 (3.43 Å) from a pushed guess, 0.66 eV higher. C–O1 (1.29 Å) and C–O2 (1.29 Å) don't count, since on relaxing one of the two atoms goes back to its own site. But the exchange of C–O2 (1.29 Å) then leaves another defect, with an atom of O 1.0 Å from the nearest O site. That takes only about 6.6 eV, on the relaxation's k-points and with no further check, so the crystal may disorder more easily than its swap suggests. The relaxation kept any symmetry that the pair has, which may be all that stops its atoms from going back."]}, "run_times": {"this_property": ["The learned potential PET-OMat, relaxations of a supercell with an antisite pair, 2 runs (80 atoms): 75 s (2 defect positions) and 88 s (3 defect positions) on 16 vCPUs.", "r²SCAN relaxation in a fixed cell, 19 runs (80 atoms, 9 k-points): from 28 s (5 steps) to 3.2 min (34 steps) on 16 vCPUs (AMD EPYC), summing to 21 min.", "r²SCAN single point, 17 runs (80 atoms, spin-polarised): from 33 s to 2.2 min (both of those: 9 k-points) on 16 vCPUs (AMD EPYC), summing to 16 min.", "r²SCAN single point, 2 runs (20 atoms): 8 s (36 k-points) and 12 s (64 k-points) on 4 vCPUs (AMD EPYC).", "Together these used 10 vCPU-hours.", "Its runs, timed or not, include those on the perfect crystal."]}}